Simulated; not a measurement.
{"formula": "ZrTiRh", "space_group": "Imma", "property": "orbital make-up of the electronic states", "method": {"name": "r²SCAN, with Löwdin's projections of the states", "program": "our DFT code", "known_error": "In our tests on 61 crystals, our DFT code and VASP agreed within 0.05 eV on a centre and 1 point on a share nine times in ten, but another choice of orbitals often changes a share by 10 to 60% of itself, and typically moves a centre by 0.1 eV, or by 0.3 for an early metal's d and 0.7 for a metal's p."}, "notes": ["Our DFT code projects the states on free atoms' orbitals, made orthogonal by Löwdin's method, and our own script averages over energy, so counts and shares are approximate.", "A shell's centre is the mean energy of the middle 80% of its filled states, over all its element's atoms, and its marks are the means around their 10% and 90% points. Its count includes its share of the bonds, so a formally empty shell has one too.", "Energies are from the Fermi level, and states are counted down to −12 eV, or −17 for Zr 4d and Ti 3d. A shell may have gaps between its marks, so its centre is a mean and needn't be a level. Weight in a distant band can pull a mark far out, and the centre too.", "Densities of states are of both spins, and are converged to about 5%, except beside narrow peaks and in dips. Those at the Fermi level are averaged over about 0.1 eV, so beside a steep edge they take in its tail.", "The rest of the states lies in shells that aren't named, such as most elements' outer s, or in no orbital, as between the atoms. Most metals' empty p shells aren't projected on, so their neighbours' counts and shares take in part of that weight."], "structure": {"cell": {"a": 5.438, "b": 5.485, "c": 7.019}, "sites": [["Zr", "4e", 0, 0.25, 0.6328], ["Ti", "4c", 0.25, 0.25, 0.25], ["Rh", "4a", 0, 0, 0]], "relaxed_in": "r²SCAN", "starting_structure": "a calculated one from the Alexandria database"}, "values": {"filled_shells": {"Zr 4d": {"electrons_per_atom": 3.0, "centre_eV": -1.81, "lower_mark_eV": -4.0, "upper_mark_eV": -0.4}, "Ti 3d": {"electrons_per_atom": 2.9, "centre_eV": -1.75, "lower_mark_eV": -4.0, "upper_mark_eV": -0.3}, "Rh 4d": {"electrons_per_atom": 8.2, "centre_eV": -3.2, "lower_mark_eV": -4.4, "upper_mark_eV": -1.7}}, "states_at_the_fermi_level_per_eV_per_atom": 0.75, "mean_states_per_eV_per_atom_in_ranges_from_the_fermi_level": {"−1.5 to 0 eV": 0.95, "−0.3 to 0 eV": 0.78, "0 to 0.3 eV": 0.76, "0 to 1.5 eV": 1.06}, "shares_at_the_fermi_level_percent": {"Ti 3d": 41, "Zr 4d": 34, "Rh 4d": 10, "the rest": 15}, "states_at_the_fermi_level_per_eV_per_atom_of_its_element": {"Zr 4d": 0.77, "Ti 3d": 0.93, "Rh 4d": 0.21}}, "ground_state": {"method": "r²SCAN", "program": "our DFT code", "energy_above_hull_meV_per_atom": 0, "magnetic_order": "none"}, "notes_on_the_results": {"notes": ["Within 1.5 eV of the Fermi level the density of states, per eV and atom and averaged over about 0.1 eV, is highest (1.53) at +0.80 eV. Within 1.5 eV of the Fermi level it is lowest (0.73) at +0.25 eV."]}, "run_times": {"this_property": ["Our DFT code, r²SCAN single point with density of states (6 atoms, 9×9×9 k-mesh, 17×17×17 k-mesh for the density of states): 22 s on 16 vCPUs (AMD EPYC)."]}}